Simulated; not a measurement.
{"material": "amorphous Ge₂₃Se₄₇Te₃₀", "nominal_atomic_percent": {"Ge": 23.0, "Se": 47.0, "Te": 30.0}, "how_its_cells_were_made": "A learned potential (a NEP) cooled 6 melts of about 100 atoms (starting temperature 1200 K) at 0.7 K/ps, under 0.3 GPa, and another, PET-MAD, annealed them. VASP, in r²SCAN+rVV10 without spin, then relaxed each glass's atoms and volume at 0 K. The melts were cooled under a load, which was chosen to bring six trial glasses near their measured densities. So fast a quench leaves more disorder than a real glass has, and the composition may really crystallise or unmix.", "cell": "Number 1 of 6. One cell's values scatter about the glass's.", "atoms_in_the_cell": {"Ge": 23, "Se": 47, "Te": 30}, "structure": {"method": "A learned potential's quench, last relaxed in r²SCAN+rVV10 by our DFT code.", "cubic_cell_side_angstrom": 14.787, "positions_angstrom": {"Ge": [[10.2, 14.13, 12.5], [11.07, 8.76, 5.76], [13.27, 12.55, 0.69], [11.61, 12.74, 9.31], [9.5, 12.21, 0.72], [9.95, 4.17, 9.48], [4.82, 3.18, 13.29], [13.97, 14.09, 7.59], [14.75, 9.4, 5.51], [5.12, 4.12, 10.4], [2.03, 10.59, 12.19], [0.39, 11.58, 2.67], [6.44, 13.57, 5.81], [8.63, 10.88, 7.71], [10.1, 3.37, 6.46], [14.54, 3.72, 2.44], [0.79, 6.41, 7.09], [8.23, 0.98, 4.38], [14.45, 7.7, 12.67], [3.32, 11.06, 5.23], [7.26, 5.53, 0.26], [2.85, 8.52, 14.13], [4.27, 4.61, 7.53]], "Se": [[4.2, 7.42, 0.84], [8.94, 10.21, 1.83], [11.67, 13.63, 7.11], [2.37, 12.71, 11.14], [12.88, 9.35, 7.3], [2.09, 3.5, 1.61], [1.94, 4.61, 8.1], [9.91, 4.99, 4.71], [12.13, 8.87, 3.67], [2.68, 10.87, 14.46], [3.53, 4.73, 12.04], [10.43, 1.33, 5.24], [8.33, 3.13, 8.04], [3.33, 8.65, 11.75], [5.14, 4.84, 5.39], [4.08, 13.34, 5.5], [7.72, 13.83, 0.88], [9.26, 6.44, 9.79], [13.76, 5.73, 5.64], [0.33, 13.72, 1.65], [2.44, 10.51, 3.08], [0.88, 7.28, 14.65], [8.03, 13.37, 4.04], [12.16, 7.27, 12.92], [7.35, 12.88, 7.93], [5.5, 6.0, 9.05], [1.83, 10.56, 7.0], [0.55, 6.13, 11.09], [7.44, 8.91, 8.34], [13.97, 10.32, 1.05], [4.65, 2.52, 8.69], [7.84, 2.35, 2.54], [13.32, 13.25, 13.19], [5.63, 3.78, 0.64], [6.74, 3.06, 11.8], [9.72, 10.77, 5.62], [10.39, 14.61, 10.21], [2.45, 7.54, 5.78], [6.4, 1.17, 5.9], [14.5, 10.02, 12.01], [0.32, 13.58, 5.56], [6.71, 6.75, 13.08], [11.33, 13.18, 1.92], [11.98, 0.33, 13.75], [11.81, 3.97, 8.0], [10.48, 3.24, 11.59], [13.14, 3.54, 0.59]], "Te": [[5.04, 9.36, 7.7], [14.16, 1.85, 4.19], [0.01, 1.79, 7.88], [7.14, 6.97, 2.48], [9.19, 6.96, 6.13], [11.05, 6.85, 2.0], [14.66, 6.22, 3.32], [12.93, 4.29, 11.51], [4.54, 12.29, 9.86], [14.13, 7.47, 9.02], [3.35, 1.03, 13.47], [13.5, 11.75, 4.7], [6.44, 11.73, 11.76], [0.9, 2.32, 14.01], [9.13, 7.17, 12.23], [10.3, 10.57, 9.69], [3.08, 1.38, 2.67], [1.63, 1.51, 10.08], [1.96, 1.82, 5.15], [6.17, 9.19, 1.22], [14.18, 12.57, 9.7], [10.4, 2.68, 1.76], [10.72, 8.78, 0.09], [9.89, 4.86, 0.02], [5.4, 9.51, 4.94], [6.35, 14.5, 11.59], [14.11, 1.66, 11.56], [9.8, 11.62, 13.0], [8.14, 0.59, 13.65], [2.82, 5.53, 4.25]]}}, "density": {"method": "The volume that VASP's r²SCAN+rVV10 gave after the learned potential's quench.", "known_error": "It was about 4% under the measured density in 32 chalcogenide glasses and films.", "g_per_cm3": 4.73}, "thermal_conductivity": {"method": "Calculated by the harmonic theory of Allen and Feldman, in r²SCAN+rVV10 without spin, by our plane-wave PAW DFT code. That relaxed the cell's atoms again at its volume, to 0.003 eV/Å, and found its force constants by perturbation theory, at 300 eV and Γ. They were interpolated to 4×4×4 wavevectors, with the long-ranged forces of the Born charges. A mode's diffusivity sums its couplings to the others by the heat flux, and we gave that sum's delta function a Gaussian's standard deviation of 0.34 meV, which is four spacings of the lower half of the modes. The modes have Bose–Einstein statistics, and the structure is frozen at every temperature. Anharmonicity, the long free paths of sound waves, any electrons' heat and a film's interfaces are left out.", "known_error": "It usually reads low, and it failed its check on changes. For about 35 chalcogenide glasses and films at room temperature, it gave a median of about 0.75 of the measured value, and 0.6 to 1.15 for eight in ten. Most bulk selenides read about 0.7, as did Ge₂Sb₂Te₅, the best-measured film, while one laboratory's films and two Te-rich glasses mostly read high. It followed the changes among bulk Ge–Ga–Se glasses, but among like tellurides it did worse than assuming none. Other temperatures are unchecked, and many such glasses soften or crystallise below 600 K.", "at_300_k_w_per_m_k": 0.142, "along_x_y_and_z_at_300_k_w_per_m_k": [0.151, 0.126, 0.149], "by_temperature_w_per_m_k": {"100 K": 0.131, "150 K": 0.137, "200 K": 0.14, "250 K": 0.141, "300 K": 0.142, "400 K": 0.142, "500 K": 0.143, "600 K": 0.143}}, "dielectric_response": {"method": "Perturbation theory in r²SCAN+rVV10 by our DFT code, on one shifted k-point, with the ions' part from the harmonic modes at Γ. One soft mode can dominate that part in a cell.", "known_error": "These weren't checked against measurements, and defect levels in a quenched cell's gap can inflate them. In 99 chalcogenide cells the electronic constant was a median 6% above that of a method in VASP, and the static one 9%. In this cell, the program warned that the k-points may be too few for this response.", "electronic_dielectric_constant": 9.43, "static_dielectric_constant": 17.0, "mean_born_charges_e": {"Ge": 2.48, "Se": -1.48, "Te": 0.41}}, "run_times": ["r²SCAN+rVV10 relaxation, perturbation theory with a field and Allen–Feldman sums in our DFT code (100 atoms): 1,258 s on 16 vCPUs (AMD EPYC)."]}